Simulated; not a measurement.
{"material": "amorphous As₁₉Ge₁₀Se₅₀Te₂₁", "family": "selector and phase-change alloys", "design": {"base": "Se", "second": "As", "second_percent": 19, "third": "Ge", "third_percent": 10, "fourth": "Te", "fourth_percent": 21}, "nominal_atomic_percent": {"As": 19.0, "Ge": 10.0, "Se": 50.0, "Te": 21.0}, "method": "One cell of this glass, which learned potentials quenched from the melt and DFT then relaxed. One cell's values scatter about the glass's. The melts were cooled under a load, which was chosen to bring six trial glasses near their measured densities. So fast a quench leaves more disorder than a real glass has, and the composition may really crystallise or unmix. VASP then calculated the cells in r²SCAN+rVV10 at one k-point, without spin. A cell counts as relaxed if no force is over 0.15 eV/Å. A learned potential proposes how the ions follow a strain or a field, and directions in which it slides are pinned. That can leave one cell's modulus a fifth too high. The moduli are Voigt's averages, an upper bound. Neighbours are counted within 0.4 Å of the sum of their covalent radii but not across four-membered rings, and their means are over the atoms. The mean bond length averages each kind of bond's median. The formation energy is from the elements' crystals and molecules, whose runs had their own cutoff and k-meshes, with no correction. The electrons' responses are plain r²SCAN's. The spectrum is of independent electrons on a finer mesh, with the empty bands raised by HSE06's shift. Tauc's line is fitted where α is 100,000 to 400,000 per cm. The index is at 1550 nm, from that spectrum alone. The index leaves out the defects' absorption, below the Tauc gap or under 0.25 eV in r²SCAN. A nearly gapless cell's index can be a fifth from the others'.", "check_against_measurements": {"summary": "Against measurements on chalcogenide films and glasses, this method's mean error, and its root-mean-square error in a change, were: density 3% low and 4% (32 cases, and 1 with no value); Young's modulus 14% low and 20% (32 cases); index 7% high and 11% (18 cases); dielectric constant κ 4% high and 24% (8 cases, and 2 with no value); Tauc gap 22% low and 29% (27 cases). Over amorphous materials of all sorts, they were 1% high and 2% for 50 bond lengths, and 1% high and 13% for 53 coordination numbers. Between like materials the Tauc gap did no better than predicting no change. There were too few cases to judge dielectric constant κ. No formation energy or thermal conductivity was compared.", "properties": {"density": {"bar": "met", "least_change_taken_as_resolved": "10%"}, "Young's modulus": {"bar": "missed, with an error in a change of 20%, against a bar of 13% and 44% for predicting no change", "least_change_taken_as_resolved": "22%"}, "refractive index": {"bar": "missed, with an error in a change of 11%, against a bar of 3.5% and 22% for predicting no change", "least_change_taken_as_resolved": "13%"}, "mean bond length": {"bar": "missed, with an error in a change of 2.7% among films, against a bar of 2% and 22% for predicting no change", "least_change_taken_as_resolved": "4%"}, "mean coordination number": {"bar": "missed, with an error in a change of 13% (15% among films), against a bar of 10% and 69% for predicting no change", "least_change_taken_as_resolved": "17%"}}, "failed": {"Tauc gap, between like materials": "an error in a change of 29%, against a bar of 9% and 24% for predicting no change"}}, "atoms_in_the_cell": {"As": 18, "Ge": 10, "Se": 49, "Te": 21}, "density_g_per_cm3": 4.777, "youngs_modulus_gpa": 18.598, "mean_coordination": 2.449, "mean_bond_length_angstrom": 2.501, "formation_energy_ev_per_atom": -0.043, "bulk_modulus_gpa": 15.343, "shear_modulus_gpa": 7.164, "failures": [], "structure_from_the_learned_potential": {"cubic_cell_side_angstrom": 14.538, "positions_angstrom": {"As": [[1.068, 13.232, 3.527], [6.91, 6.918, 12.287], [3.97, 0.906, 12.158], [10.303, 1.78, 7.205], [6.427, 12.419, 2.31], [13.072, 9.528, 2.183], [6.671, 13.129, 6.008], [1.553, 2.336, 4.725], [3.322, 11.982, 7.114], [1.947, 12.859, 10.072], [5.255, 5.278, 3.452], [10.799, 4.748, 2.08], [11.347, 8.471, 3.764], [13.661, 4.991, 4.723], [8.991, 4.391, 10.151], [6.666, 12.498, 11.941], [2.13, 8.728, 2.122], [9.231, 10.616, 9.939]], "Ge": [[12.679, 4.105, 10.71], [13.591, 3.324, 14.126], [1.603, 3.203, 11.232], [10.557, 12.951, 13.083], [6.95, 1.774, 7.718], [0.225, 9.154, 13.857], [10.444, 2.049, 12.672], [10.834, 9.216, 7.227], [4.477, 4.039, 6.509], [13.966, 12.208, 12.083]], "Se": [[1.778, 12.398, 12.435], [9.728, 11.297, 7.666], [12.952, 5.171, 12.824], [5.254, 0.262, 7.017], [10.188, 0.231, 5.326], [11.66, 2.065, 0.198], [8.413, 2.814, 6.129], [2.284, 3.162, 6.875], [8.994, 3.387, 2.989], [2.833, 5.475, 3.316], [1.304, 0.149, 1.561], [9.435, 9.985, 3.781], [12.535, 9.567, 5.598], [5.037, 13.295, 0.51], [14.388, 3.996, 1.694], [0.701, 1.965, 13.079], [8.986, 0.228, 12.988], [12.065, 8.681, 9.213], [13.176, 13.345, 3.187], [1.454, 10.629, 0.736], [12.814, 13.738, 13.471], [0.204, 4.12, 9.534], [9.34, 7.465, 6.796], [9.501, 6.804, 1.662], [11.124, 5.436, 9.553], [13.023, 10.079, 12.546], [1.573, 0.037, 5.457], [5.235, 2.953, 12.33], [10.806, 12.274, 10.802], [14.019, 12.67, 9.74], [7.129, 11.741, 9.718], [5.405, 3.113, 4.505], [1.219, 6.759, 11.097], [1.871, 10.731, 5.721], [5.5, 11.07, 6.562], [2.686, 1.427, 10.147], [13.452, 5.911, 7.0], [2.884, 10.789, 9.217], [2.061, 8.416, 12.535], [13.736, 2.644, 5.24], [5.625, 3.538, 8.569], [13.526, 7.632, 0.706], [5.386, 14.134, 10.681], [11.242, 5.084, 4.466], [9.109, 4.017, 12.549], [8.178, 8.785, 13.187], [5.627, 13.913, 3.973], [7.918, 6.561, 10.082], [0.275, 8.834, 3.706]], "Te": [[9.838, 11.42, 0.561], [7.836, 8.222, 4.714], [3.424, 4.949, 11.85], [10.365, 7.783, 13.962], [6.024, 8.962, 1.993], [0.817, 7.659, 6.919], [5.675, 4.529, 0.877], [4.481, 6.624, 6.24], [7.533, 2.241, 1.265], [8.804, 0.689, 9.12], [8.841, 13.519, 2.081], [3.733, 0.872, 1.366], [2.434, 4.141, 1.118], [14.283, 9.763, 8.654], [4.699, 7.307, 0.301], [12.019, 13.003, 5.455], [2.818, 6.796, 8.67], [3.848, 9.904, 3.78], [12.04, 1.621, 10.698], [5.38, 8.61, 10.936], [4.986, 10.582, 12.807]]}}, "structure_relaxed_by_dft": {"cubic_cell_side_angstrom": 14.419, "positions_angstrom": {"As": [[1.168, 13.064, 3.595], [6.949, 6.982, 12.089], [3.984, 0.86, 12.069], [10.417, 1.954, 7.118], [6.275, 12.428, 2.137], [12.972, 9.367, 2.154], [6.565, 13.008, 5.791], [1.541, 2.228, 4.725], [3.283, 11.806, 7.157], [2.061, 12.713, 10.029], [5.093, 5.222, 3.45], [10.766, 4.833, 1.969], [11.173, 8.385, 3.72], [13.632, 4.973, 4.693], [8.764, 4.382, 9.964], [6.657, 12.409, 11.905], [2.112, 8.618, 2.088], [9.219, 10.453, 9.969]], "Ge": [[12.525, 3.982, 10.503], [13.37, 3.353, 13.949], [1.604, 3.179, 11.135], [10.474, 12.9, 13.001], [7.03, 1.795, 7.632], [0.252, 9.091, 13.719], [10.326, 2.035, 12.505], [10.708, 8.968, 7.191], [4.456, 3.964, 6.514], [13.883, 12.179, 12.002]], "Se": [[1.796, 12.32, 12.417], [9.645, 11.057, 7.67], [12.699, 5.165, 12.587], [5.303, 0.291, 6.95], [10.201, 0.36, 5.282], [11.458, 2.09, 0.192], [8.456, 3.012, 6.15], [2.208, 3.224, 6.825], [9.033, 3.39, 2.968], [2.674, 5.46, 3.318], [1.114, 0.212, 1.725], [9.296, 9.99, 3.75], [12.372, 9.462, 5.548], [4.927, 13.413, 0.394], [14.091, 3.9, 1.708], [0.703, 2.034, 13.041], [8.833, 0.235, 12.766], [11.93, 8.308, 9.152], [13.132, 12.844, 3.257], [1.371, 10.58, 0.813], [12.727, 13.649, 13.457], [0.221, 4.107, 9.425], [9.201, 7.259, 6.622], [9.355, 6.783, 1.603], [10.974, 4.927, 9.0], [12.972, 10.004, 12.367], [1.446, 14.397, 5.59], [5.292, 2.873, 12.234], [10.812, 12.149, 10.761], [14.025, 12.719, 9.685], [7.165, 11.649, 9.694], [5.333, 3.045, 4.494], [1.278, 6.714, 11.075], [1.835, 10.565, 5.739], [5.495, 10.968, 6.567], [2.665, 1.367, 10.077], [13.371, 5.891, 6.943], [2.803, 10.539, 9.187], [2.169, 8.359, 12.52], [13.613, 2.617, 5.192], [5.579, 3.431, 8.563], [13.413, 7.492, 0.601], [5.42, 14.026, 10.577], [11.228, 5.163, 4.374], [9.121, 4.087, 12.336], [8.068, 8.869, 13.154], [5.264, 13.704, 3.87], [8.161, 6.747, 10.003], [0.243, 8.562, 3.68]], "Te": [[9.669, 11.473, 0.629], [7.678, 8.24, 4.651], [3.48, 4.874, 11.763], [10.317, 7.934, 13.878], [5.942, 8.958, 1.847], [0.892, 7.662, 6.871], [5.463, 4.315, 0.927], [4.548, 6.541, 6.218], [7.59, 2.301, 1.211], [8.947, 0.857, 9.072], [8.696, 13.616, 2.13], [3.503, 1.032, 1.343], [2.209, 4.103, 1.12], [14.068, 9.565, 8.668], [4.778, 7.077, 0.274], [11.859, 12.844, 5.458], [2.872, 6.73, 8.63], [3.833, 9.692, 3.784], [12.07, 1.464, 10.672], [5.292, 8.587, 10.8], [4.906, 10.552, 12.66]]}}, "run_times": ["melt and quench on a learned NEP in LAMMPS, and an anneal on PET-MAD-S 1.6, 6 runs (98 to 102 atoms): 708 to 998 s each on 4 vCPUs (AMD EPYC, Intel Xeon).", "r²SCAN+rVV10 relaxation in VASP, 6 runs (98 to 102 atoms): 731 to 2,361 s each on 16 vCPUs (AMD EPYC, Intel Xeon).", "r²SCAN response to a field in VASP, 4 runs (98 to 102 atoms): 1,142 to 2,662 s each on 16 vCPUs (AMD EPYC, Intel Xeon).", "r²SCAN+rVV10 force constants in VASP, 4 runs (98 to 102 atoms): 395 to 820 s each on 16 vCPUs (AMD EPYC, Intel Xeon).", "r²SCAN+rVV10 elastic constants in VASP, 6 runs (98 to 102 atoms): 688 to 2,914 s each on 16 vCPUs (AMD EPYC, Intel Xeon).", "HSE06 levels in VASP, 4 runs (98 to 102 atoms): 161 to 233 s each on 16 vCPUs (AMD EPYC, Intel Xeon).", "r²SCAN optical spectrum in VASP, 4 runs (98 to 102 atoms): 484 to 1,137 s each on 16 vCPUs (AMD EPYC, Intel Xeon)."]}